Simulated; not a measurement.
{"formula": "CsAsSe2", "space_group": "Pbca", "property": "self-trapping of a carrier as a small polaron", "of": {"carrier": "hole"}, "method": {"name": "r²SCAN+rVV10 supercell at one k-point, searched from several distortions in PBEsol, with the carrier's self-interaction avoided by taking its energy from an orbital of the distorted, neutral cell and its forces from a run with a twentieth of it, and corrected for the cell's size", "program": "VASP 6.6.1, with our DFT code for the permittivities, and pydefect 0.10.1 for the correction", "known_error": "In 34 cases in oxides and halides, of which only three were free holes, it agreed with measurement on whether a carrier traps itself."}, "notes": ["A starting distortion around a single atom was calculated for Se and As, and for no other element.", "The remaining notes are on the crystal's structure and ground state.", "A real form can lie above another if it is made at high pressure or temperature. DFT can also misrank two forms, as r²SCAN puts rutile above anatase, and hcp Co above bcc.", "The gap in r²SCAN+rVV10 is typically 20 to 30% too narrow, by our tests."], "structure": {"cell": {"a": 6.806, "b": 9.651, "c": 16.533}, "sites": [["Cs", "8c", 0.1352, 0.1953, 0.0767], ["As", "8c", 0.2379, 0.0294, 0.2847], ["Se", "8c", 0.0155, 0.6323, 0.7153], ["Se", "8c", 0.1353, 0.029, 0.4184]], "relaxed_in": "r²SCAN+rVV10", "starting_structure": "a measured one from the Crystallography Open Database"}, "values": {"trapping_energy_eV": 0.0}, "ground_state": {"method": "r²SCAN+rVV10", "program": "our DFT code", "energy_above_hull_meV_per_atom": 7, "magnetic_order": "none"}, "notes_on_the_results": {"notes": ["The supercell has 64 atoms, and its images lie 11.8 Å apart. In that cell, at one mean-value k-point, away from Γ, VASP relaxed five starting distortions with PBEsol, in which none bound the hole, and then the likeliest of them with r²SCAN+rVV10. In r²SCAN+rVV10, at that k-point, the undistorted cell's highest filled orbital is 74% on Se and 26% on As, counting only what lies within spheres about the atoms.", "No self-trapped hole was found. Held on a pair of Se that were 3.75 Å apart, it costs 0.31 eV more than a free hole at the valence-band top, and is on the verge of spreading out. So the trapping energy is given as 0. A large polaron, wider than the cell, isn't ruled out.", "The remaining notes are on the crystal's structure and ground state.", "The crystal lies 7 meV per atom above another structure of this formula, a measured one (COD 2208447) in space group P2_1/c."]}, "run_times": {"this_property": ["Our DFT code, r²SCAN single point (32 atoms, 12 k-points): 24 s on 4 vCPUs (AMD EPYC).", "Our DFT code, r²SCAN single point (32 atoms, 40 k-points): 21 s on 16 vCPUs (AMD EPYC).", "Our DFT code, r²SCAN single point with band energies, 2 runs (32 atoms, 12 k-points): 23 s (bands at 18 k-points) and 31 s (bands at 39 k-points) on 16 vCPUs (AMD EPYC).", "Our DFT code, r²SCAN DFPT Γ-point phonons, permittivity and Born charges with their ground state (32 atoms, 18 k-points, further k-points of its own for the field's response): 8.1 min on 16 vCPUs (Intel Xeon).", "pydefect, finite-size charge corrections: 9 s on 4 vCPUs (AMD EPYC)."]}}